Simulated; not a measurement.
{"formula": "SrNiTeO6", "space_group": "P312", "property": "electronic permittivity and Born charges", "method": {"name": "HSE06 perturbation theory, with the ions held, on the structure from r²SCAN+U (U = 2.4 eV on Ni)", "program": "dft", "known_error": "In our tests of HSE06 on 19 crystals without moments, the electronic permittivity was typically 2% from the measured one, and at worst 35% too low."}, "notes": ["The indices and the reflectance, at normal incidence, hold well below the gap and above the vibrations, and the polarisability is by Clausius and Mossotti's relation. A single permittivity is a mean over directions, and the single index and the reflectance follow from the mean electronic permittivity. The principal indices are listed lowest first, and the birefringence is their spread.", "Tensors have x along a and y in the plane of a and b, and a Born tensor is that of the atom at its site's listed position, with a row for each direction of the field.", "The structure's stability wasn't tested in HSE06.", "The values leave out spin–orbit coupling.", "The remaining notes are on the crystal's structure and ground state.", "In a compound of low-spin Fe, Co or Ni without moments, the gap in r²SCAN+U can be too wide as well as too narrow."], "values": {"electronic_permittivity": 4.28, "refractive_index": 2.07, "principal_refractive_indices": [1.764, 2.206, 2.206], "birefringence": 0.442, "reflectance_below_the_gap": 0.121, "electronic_polarisability_Å3_per_formula_unit": 14.8, "electronic_permittivity_tensor": [[4.87, 0, 0], [0, 4.87, 0], [0, 0, 3.11]], "born_charges_e": [{"site": "Sr", "mean": 2.84, "tensor": [[2.46, 0, 0], [0, 2.46, 0], [0, 0, 3.6]]}, {"site": "Ni", "mean": 2.37, "tensor": [[2.94, 0, 0], [0, 2.94, 0], [0, 0, 1.24]]}, {"site": "Te", "mean": 4.89, "tensor": [[6.34, 0, 0], [0, 6.34, 0], [0, 0, 1.99]]}, {"site": "O", "mean": -1.68, "tensor": [[-1.96, -0.47, 0.09], [-0.95, -1.95, 0.54], [-0.06, 0.46, -1.14]]}]}, "structure": {"cell": {"a": 5.012, "c": 5.459}, "sites": [["Sr", "1a", 0, 0, 0], ["Ni", "1d", "1/3", "2/3", 0.5], ["Te", "1f", "2/3", "1/3", 0.5], ["O", "6l", 0.0079, 0.3811, 0.6956]], "relaxed_in": "r²SCAN+U (U = 2.4 eV on Ni)", "starting_structure": "a calculated one from the Alexandria database"}, "ground_state": {"method": "r²SCAN+U", "program": "dft", "energy_above_hull_meV_per_atom": 5, "magnetic_order": "none"}, "run_times": {"this_property": ["HSE06 single point (9 atoms, 4×4×4 k-mesh): 13 s on 16 vCPUs (AMD EPYC).", "HSE06 DFPT permittivity and Born charges with their ground state (9 atoms, 4×4×4 k-mesh, further k-points of its own for the field's response): 38 s on 16 vCPUs (AMD EPYC).", "Together these used 14 vCPU-minutes."]}}